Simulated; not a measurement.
{"formula": "RbAg2SbS4", "space_group": "P3_221", "property": "a calculation that gave no result", "of": "the paramagnet's gap, local moments and mass enhancement, from its d electrons' repulsion", "method": {"name": "DFT+DMFT, starting from the crystal as relaxed in r²SCAN+rVV10", "program": "Quantum ESPRESSO 7.5", "settings": {"double_counting": "fixed", "kelvin": 600, "anion_u": true}, "in_general": "Dynamical mean-field theory solves open d shells' density–density repulsion by quantum Monte Carlo, without magnetic order, spin–orbit coupling or correlations between atoms. It starts from DFT, with a fixed U lowering anions' p levels. U is from linear response (±0.5 eV), and J 70% of the atom's. Gaps are mostly within 1 eV of measurement (Fe₂O₃'s is nearly doubled), γ within about threefold. Some Mott insulators stay metallic. Its bands are r²SCAN's, or PBEsol's if that loop fails, lets a d count run away or loses a high spin. In our tests its gaps on r²SCAN's and PBEsol's bands differed by up to about 0.8 eV, either way. On r²SCAN's its γ was lower in 9 of 10 metals, typically by 15%, and so further below measurement in 8. On r²SCAN's bands over a third of the high-spin oxides of Mn, Fe and Co didn't settle, and so got no values. On PBEsol's, the fluoride MnF₂'s gap is 2 to 4 eV too narrow. Quantum ESPRESSO gives the bands and U. TRIQS gives the orbitals and lattice sums, and w2dynamics the Monte Carlo, which TRIQS repeats. Our own scripts run the loop, fit the self-energy, and derive gaps, masses and γ."}, "notes": ["Its times may leave out other runs that it had begun."], "structure": {"cell": {"a": 6.617, "c": 16.616}, "sites": [["Rb", "3a", 0.4462, 0, "2/3"], ["Ag", "6c", 0.0952, 0.3912, 0.5719], ["Sb", "3b", 0.2795, 0, "1/6"], ["S", "6c", 0.0189, 0.4969, 0.948], ["S", "6c", 0.0948, 0.7605, 0.5071]], "relaxed_in": "r²SCAN+rVV10", "starting_structure": "a measured one from the Crystallography Open Database"}, "notes_on_the_results": {"notes": ["In PBEsol without spin, the d shell of Ag has under 0.25 states in the nearest 1.5 eV of the filled bands or of the empty ones. That is this method's cut-off, so it finds no open shell to correlate."]}, "run_times": {"this_calculation": ["Quantum ESPRESSO, PBEsol ground state with its orbital projections (24 atoms): 82 s on 16 vCPUs (AMD EPYC)."]}}